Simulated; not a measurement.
{"formula": "Mg3Hf2NbN6", "space_group": "C2/m", "property": "relaxed structure and formation energy", "method": {"name": "r²SCAN", "program": "dft", "known_error": "On compounds other than oxides and halides in our tests, it missed measured formation enthalpies by 0.06 eV per atom and volumes by 1.6% on average. Its competing phases and elements may have used any of our builds. Put on one zero, their energies agreed within 0.13 meV per atom in nine of ten, but about one magnetic run in fifty ended in another state."}, "notes": ["A learned potential took the relaxation's first steps, and DFT finished it. No distortion of lower symmetry was looked for, except any that an order of spins or orbitals brings, so the crystal may be unstable against one.", "The values with spin–orbit coupling rest on a further run, with no atom moved. All the others leave it out.", "The hull is built from a list of measured and predicted phases of these elements, in the same method. Most of those were relaxed by a learned potential and then loosely by DFT, which in a few left the potential's cell as it was.", "In our tests the cohesive energies of 22 transition metals missed by 0.4 eV per atom on average, and a compound carries its elements' errors in proportion.", "The states at the Fermi level are averaged over about 0.1 eV.", "A label such as Mg1 counts that element's sites, in the structure's order.", "The formation energy is relative to hcp Mg, hcp Hf, bcc Nb and N₂ molecules.", "Our list of phases has no other structure of this formula, so none was compared."], "values": {"formation_energy_eV_per_atom": -1.501, "energy_above_hull_meV_per_atom": 56, "cohesive_energy_eV_per_atom": 5.92, "band_gap_eV": 0.0, "states_at_fermi_level_per_eV_per_atom": 0.16, "unenhanced_sommerfeld_coefficient_mJ_per_K2_per_mol_of_atoms": 0.38, "density_g_per_cm3": 7.68, "volume_Å3_per_atom": 10.93, "magnetic_order": "none", "formation_energy_with_spin_orbit_eV_per_atom": -1.5, "band_gap_with_spin_orbit_eV": 0.0, "states_at_fermi_level_with_spin_orbit_per_eV_per_atom": 0.16, "dimensions_of_bonding": 3, "is_polar": false, "nearest_neighbours_Å": {"Nb–N": 2.15, "Hf–N": 2.19, "Mg–N": 2.22}, "neighbours": {"Mg1 and Mg2": "6 N at 2.22 to 2.30 Å [MgN₆ octahedron]", "Hf": "6 N (3 at 2.19, 2 at 2.20 and 1 at 2.21 Å), 6 Mg (2 at 3.13, 1 at 3.14 and 3 at 3.15 Å), 2 Nb at 3.13 Å and 4 Hf (2 at 3.14 and 2 at 3.17 Å) [HfN₆ octahedron]", "Nb": "6 N (2 at 2.15 and 4 at 2.18 Å), 6 Mg (4 at 3.13 and 2 at 3.14 Å), 4 Hf at 3.13 Å and 2 Nb at 3.14 Å [NbN₆ octahedron]", "N1": "1 Nb at 2.15 Å, 2 Hf at 2.20 Å and 3 Mg (2 at 2.24 and 1 at 2.30 Å)", "N2": "3 Hf (2 at 2.19 and 1 at 2.21 Å) and 3 Mg (1 at 2.24 and 2 at 2.25 Å)", "N3": "2 Nb at 2.18 Å, 1 Hf at 2.19 Å and 3 Mg (1 at 2.22 and 2 at 2.26 Å)"}, "shortest_distances_of_other_pairs_Å": {"Mg–Mg": 3.13}, "lowest_mixture_of_other_formulas": [{"formula": "MgHfN2", "space_group": "I4_1/amd", "share_of_atoms": 0.667, "formation_energy_eV_per_atom": -1.68, "structure_is_by_analogy": true}, {"formula": "MgNb2N3", "space_group": "P6_3/mcm", "share_of_atoms": 0.167, "formation_energy_eV_per_atom": -1.381, "structure_is_from": "our own calculations"}, {"formula": "Mg2NbN3", "space_group": "C2/c", "share_of_atoms": 0.167, "formation_energy_eV_per_atom": -1.241, "structure_is_from": "the Materials Project"}], "energy_above_that_mixture_meV_per_atom": 56}, "structure": {"cell": {"a": 13.67, "b": 3.136, "c": 6.282, "beta": 103.09}, "sites": [["Mg", "2a", 0, 0, 0], ["Mg", "4i", 0.3344, 0, 0.6684], ["Hf", "4i", 0.3345, 0, 0.1676], ["Nb", "2c", 0, 0, 0.5], ["N", "4i", 0.1617, 0, 0.5843], ["N", "4i", 0.1685, 0, 0.0768], ["N", "4i", 0.4988, 0, 0.2579]], "relaxed_in": "r²SCAN", "before_relaxation": {"source": "a calculated one from the Alexandria database", "space_group": "C2/m", "cell": {"a": 13.748, "b": 3.154, "c": 6.318, "beta": 103.14}, "sites": [["Mg", "2a", 0, 0, 0], ["Mg", "4i", 0.3342, 0, 0.6685], ["Hf", "4i", 0.3344, 0, 0.1677], ["Nb", "2c", 0, 0, 0.5], ["N", "4i", 0.1625, 0, 0.5854], ["N", "4i", 0.1689, 0, 0.076], ["N", "4i", 0.4987, 0, 0.2564]]}}, "notes_on_the_results": {"notes": ["Through its 6 N, Mg1 shares edges with 6 Mg, 4 Hf and 2 Nb, and corners with 2 Hf and 4 Nb. Through its 6 N, Mg2 shares edges with 6 Mg, 4 Hf and 2 Nb, and corners with 5 Hf and 1 Nb. Through its 6 N, Hf shares edges with 6 Mg, 4 Hf and 2 Nb, and corners with 6 Mg. Through its 6 N, Nb shares edges with 6 Mg, 4 Hf and 2 Nb, and corners with 6 Mg.", "No lower state came from starting with parallel spins.", "Its Fermi level lies about 1.1 eV above a gap of about 0.8 eV, with 1 electron between them for every 12 atoms."]}, "run_times": {"relaxation_and_ground_state": ["The learned potential PET-MAD, first guess at the structure, which DFT may not use (12 atoms): 13 s on 4 vCPUs (Intel Xeon).", "r²SCAN single point, 2 runs (12 atoms): 12 s (288 k-points, light settings) and 15 s (80 k-points, spin-polarised) on 4 vCPUs (AMD EPYC).", "r²SCAN single point, 3 runs (12 atoms): from 8 s (288 k-points, spin-polarised, light settings) to 12 s (756 k-points) on 16 vCPUs (AMD EPYC), summing to 31 s.", "r²SCAN relaxation, 2 runs (12 atoms): 11 s (288 k-points, 5 steps) and 19 s (756 k-points, 3 steps) on 16 vCPUs (AMD EPYC).", "r²SCAN single point with band energies (12 atoms, 405 k-points, bands at 477 k-points): 13 s on 16 vCPUs (AMD EPYC).", "r²SCAN single point with density of states (12 atoms, 162 k-points, 1,296-point k-mesh for the density of states): 9 s on 16 vCPUs (AMD EPYC).", "r²SCAN+SOC single point with density of states (12 atoms, 162 k-points, 1,296-point k-mesh for the density of states): 40 s on 16 vCPUs (AMD EPYC).", "Together these used 35 vCPU-minutes."]}}